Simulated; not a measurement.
{"subject": "a clean grain boundary", "material": "MgO (rock salt)", "boundary": "Σ59 (7-13)[11-2] symmetric tilt boundary", "method": "Plane-wave PAW DFT in our DFT code, at 0 K, without vibrations or spin–orbit coupling. The cell is a periodic bicrystal of 220 atoms, with two equivalent boundaries about 16 Å apart. r²SCAN relaxed its atoms (to 0.01 eV/Å, from a shaken start in place of the program's test for saddles) and its third vector, with the other two held at r²SCAN's bulk lattice. The boundary's energy is the bicrystal's excess over the perfect crystal, on the same k-points in the plane. The work of separation is the energy to part one boundary into two faces in the same repeat, so it has no plastic work and no larger reconstruction. The faces are as the cut leaves them, and may keep part of the boundary. r²SCAN relaxed the faces on a coarser mesh, and their energy is on the bicrystal's. The values in HSE06 and PBEsol are single points on r²SCAN's structures, scaled evenly to each method's own bulk volume. The bicrystal's mesh has 6 k-points (4 in HSE06), a Gaussian smearing of 0.01 eV is extrapolated to none, and the smooth cutoff's middle is 540 eV in r²SCAN, 510 eV in HSE06 and 510 eV in PBEsol. The search for lower electronic states was on for these energies.", "search": "Potentials only proposed the structures. 1,953 trials, many with annealing, varied the grains' slide and the boundary's number of atoms, in repeats of up to 2 coincidence cells, at the crystal's own composition. Most ran on the learned potential NEP89, and the learned potential PET-MAD ranked the best. The first two searches, which were independent, ended on the same energy. r²SCAN relaxed 4 candidates, and this is the lowest that ended soundly, or the simplest within 0.003 J/m² plus 0.7% of it. The cut is the weakest that the potential found among 105 flat and wavy ones, with the two weakest compared in r²SCAN.", "lab_check": "Too few measurements could be compared to pass or fail our energies of oxides' boundaries. The mean error of r²SCAN was 0.83 J/m² for 2 loosely measured polycrystals, MgO and Al₂O₃ (45% of their size). Two or three ordered boundaries stood for each.", "our_tests": "These are of samples from all our crystals. Of 62 boundaries searched again, about three times as long and from other seeds, 4 fell by 3 to 5% in energy and no other by over 1%. In 30, grains 1.7 times as thick changed the energy by 1.3% on average (at most 6.5%), and the excess volume by 0.03 Å (10% of its mean). Relaxing 13 again, with no symmetry and the program's own tolerances and test for saddles, left 12 within 0.5%, while one grain of the other transformed. On six, VASP's r²SCAN was within 3% of our DFT code's in the work of separation, and in the energy within 4%, or 0.003 J/m² for a twin of 0.02.", "doubts": ["Its work of separation is an upper bound, as a larger repeat or a further search may find a weaker cut."], "geometry": {"relation": "The upper grain is the lower one turned by 180° about the boundary's normal.", "disorientation_deg": 46.0, "lower_grain's_directions": {"x": "[11-2]", "y": "[-1 17 8]"}, "r²SCAN_lattice_constants_A": [4.204, 4.204, 4.204], "in_series": ["symmetric tilt about [11-2], at 85.1° (the tilt angle, which is 0° on (1-10))"]}, "boundary_energy_J_m2": {"r²SCAN": 2.282, "HSE06": 2.162, "PBEsol": 2.162}, "work_of_separation_J_m2": {"r²SCAN": 1.76, "HSE06": 1.62, "PBEsol": 1.63}, "agreement": "The methods agree on the sign of the boundary's energy, and span 5% of r²SCAN's value. The methods agree on the sign of the work of separation, and span 8% of r²SCAN's value.", "r²SCAN_plain_faces": {"about": "r²SCAN relaxed the perfect crystal's slab, 14 Å thick or more and in its smallest repeat, at the flat cut on this plane that the potential found weakest. Where the grains' planes differ, it's the mean of their two slabs. Those faces may be polar, and then lie far above the reconstructed ones that a real crystal would have. The work to those faces is the work of that cleaving less the boundary's energy.", "work_of_cleaving_the_perfect_crystal_J_m2": 4.92, "work_of_separation_to_those_faces_J_m2": 2.63}, "r²SCAN_form": {"about": "A bond joins unlike atoms within 2.63 Å, so any between like atoms go uncounted. An atom is disturbed if its nearest shells, of twelve or more atoms, lie, as a root mean square, over a tenth of the shortest bond from their places in either grain. A hole's radius is the distance from its middle to the nearest nucleus. Counts are for one boundary.", "excess_volume_A3_per_A2": 1.21, "repeat_in_coincidence_cells": 2, "repeat's_area_A2": 67.9, "the_boundary's_plane_is": "no mirror or glide plane", "disturbed_atoms_per_nm2": 58.9, "net_bonds_missing_per_nm2": 25.0, "bonds_cut_in_separation_per_nm2": 13.3, "shortest_distances_A": {"bicrystal": {"Mg–Mg": 2.69, "Mg–O": 1.8, "O–O": 2.75}, "bulk": {"Mg–Mg": 2.97, "Mg–O": 2.1, "O–O": 2.97}}, "roomiest_hole's_radius_A": {"bicrystal": 2.92, "bulk": 1.82}}, "r²SCAN_sites": {"about": "The 12 most disturbed of the boundary's unlike sites, and then the bulk's.", "columns": ["element", "height_over_the_boundary_A", "in_each_repeat", "bonds", "shortest_bond_A", "mean_bond_A", "voronoi_volume_A3", "bader_charge_e"], "rows": [["Mg", -0.99, 1, 4, 1.87, 1.95, 13.0, 1.72], ["Mg", 0.88, 1, 4, 1.8, 1.91, 11.2, 1.71], ["Mg", -1.06, 1, 4, 1.99, 2.07, 13.8, 1.74], ["O", 0.88, 1, 4, 1.87, 1.95, 13.4, -1.72], ["O", 1.04, 1, 5, 2.02, 2.17, 13.5, -1.73], ["O", -0.92, 1, 4, 1.8, 1.92, 11.7, -1.71], ["Mg", 0.99, 1, 5, 2.0, 2.08, 12.3, 1.74], ["Mg", 0.99, 1, 5, 1.97, 2.09, 11.9, 1.74], ["O", 0.96, 1, 5, 1.96, 2.01, 10.6, -1.74], ["O", -1.06, 1, 5, 2.03, 2.09, 12.8, -1.74], ["O", -1.09, 1, 5, 1.97, 2.07, 11.7, -1.74], ["Mg", -1.02, 1, 5, 1.98, 2.03, 10.9, 1.73], ["Mg", "bulk", null, 6, 2.1, 2.1, 9.3, 1.74], ["O", "bulk", null, 6, 2.1, 2.1, 9.3, -1.74]]}, "band_edges_eV": {"about": "The bicrystal's levels are of its sampled k-points alone, which can miss their extremes by tenths of an eV, and a level within about 0.05 eV of an edge can't be told from it. The grains' edges are the perfect crystal's, aligned by the potentials at the atoms in their middles, and where the grains differ, the edge nearer to midgap is taken, and their offset alone narrows the cell's gap. A level beyond its edge, or a gap wider than the crystal's, comes from that sampling or the thin grains, and means only that no level was found in the gap there.", "r²SCAN": {"gap": 3.88, "the_perfect_crystal's_gap": 5.69, "highest_filled_level_over_the_valence_edge": 0.08, "lowest_empty_level_over_the_conduction_edge": -1.53, "upper_grain's_edges_over_the_lower's": -0.19}, "HSE06": {"gap": 4.87, "the_perfect_crystal's_gap": 6.55, "highest_filled_level_over_the_valence_edge": 0.05, "lowest_empty_level_over_the_conduction_edge": -1.43, "upper_grain's_edges_over_the_lower's": -0.2}, "PBEsol": {"gap": 3.25, "the_perfect_crystal's_gap": 4.62, "highest_filled_level_over_the_valence_edge": 0.07, "lowest_empty_level_over_the_conduction_edge": -1.13, "upper_grain's_edges_over_the_lower's": -0.18}}, "r²SCAN_other_forms": [{"repeat_in_coincidence_cells": 1, "boundary_energy_J_m2": 2.354, "excess_volume_A3_per_A2": 1.24}, {"repeat_in_coincidence_cells": 1, "boundary_energy_J_m2": 2.43, "excess_volume_A3_per_A2": 0.89}], "r²SCAN_structure": {"about": "The relaxed bicrystal, in Cartesian Å. One boundary lies at z = 16.26, and the other at about -1.", "cell": [[6.007, 6.591, 0.0], [-4.29, 6.591, 0.0], [1.812, 1.76, 32.514]], "atoms": ["O 0.25 5.59 0.01", "Mg 0.15 10.23 0.08", "Mg -0.65 3.80 0.11", "Mg 3.43 6.68 0.15", "O 4.50 8.48 0.16", "O -0.71 8.46 0.19", "Mg -1.34 6.56 0.62", "O 3.00 4.73 0.81", "O -2.26 4.65 0.89", "Mg 2.99 9.34 1.20", "Mg 2.09 2.70 1.20", "O 2.13 7.50 1.42", "O -3.01 7.40 1.43", "Mg 1.29 5.57 1.61", "Mg 2.19 12.15 1.75", "O 1.25 10.25 1.77", "O 0.39 3.55 1.88", "Mg -0.46 1.65 2.08", "Mg 0.42 8.28 2.14", "O 4.76 6.41 2.46", "O -0.46 6.44 2.53", "Mg 3.85 4.58 2.71", "Mg -1.29 4.53 2.78", "O -1.28 9.24 3.01", "O 3.86 9.22 3.03", "Mg 3.01 7.31 3.26", "Mg -2.15 7.32 3.34", "O 2.13 5.42 3.56", "O -3.01 5.39 3.62", "Mg 1.27 3.51 3.85", "Mg 2.14 10.10 3.88", "O 1.28 8.23 4.11", "O 0.43 1.62 4.13", "Mg 0.43 6.32 4.39", "Mg 5.58 6.32 4.40", "O 0.43 11.00 4.64", "O -0.43 4.41 4.67", "Mg -0.43 9.11 4.93", "Mg 4.73 9.09 4.93", "O 3.86 7.20 5.20", "O -1.29 7.21 5.23", "Mg 3.00 5.30 5.47", "Mg -2.14 5.30 5.50", "O 2.15 3.41 5.76", "O 3.01 9.99 5.77", "Mg 2.15 8.10 6.03", "Mg 1.29 1.51 6.04", "O 1.29 6.20 6.30", "O 2.14 12.79 6.32", "Mg 0.43 4.30 6.58", "Mg 1.29 10.89 6.58", "O 0.43 9.00 6.85", "O -0.43 2.40 6.86", "Mg 4.72 7.09 7.13", "Mg -0.43 7.10 7.13", "O 3.86 5.19 7.39", "O -1.29 5.20 7.41", "Mg 3.86 9.89 7.68", "Mg 3.00 3.30 7.68", "O 3.00 7.99 7.95", "O -2.15 7.99 7.96", "Mg 2.15 6.08 8.22", "Mg -3.00 6.09 8.23", "O 2.15 10.78 8.50", "O 1.29 4.19 8.50", "Mg 0.43 2.29 8.77", "Mg 1.29 8.88 8.77", "O 5.58 6.98 9.04", "O 0.43 6.98 9.05", "Mg 0.43 11.67 9.31", "Mg -0.43 5.09 9.32", "O 4.72 9.78 9.58", "O -0.43 9.77 9.60", "Mg 3.86 7.88 9.85", "Mg -1.28 7.88 9.88", "O 3.01 5.97 10.12", "O -2.14 5.98 10.15", "Mg 2.99 10.68 10.43", "Mg 2.14 4.07 10.43", "O 2.14 8.77 10.69", "O 1.28 2.18 10.71", "Mg 2.15 13.45 10.95", "Mg 1.29 6.86 10.96", "O 1.29 11.56 11.22", "O 0.43 4.95 11.25", "Mg -0.43 3.08 11.47", "Mg 0.44 9.67 11.51", "O 4.73 7.79 11.74", "O -0.42 7.77 11.80", "Mg 3.87 5.86 12.02", "Mg -1.30 5.87 12.09", "O 3.87 10.55 12.32", "O 3.00 3.95 12.34", "Mg 3.00 8.65 12.57", "Mg -2.13 8.60 12.64", "O 2.17 6.74 12.82", "O -3.04 6.78 12.90", "Mg 1.30 4.90 13.21", "Mg 2.18 11.53 13.28", "O 1.32 9.63 13.47", "O 0.47 2.94 13.59", "Mg 5.53 7.62 13.60", "Mg 0.42 7.61 13.74", "O 4.73 5.78 13.92", "O -0.41 5.69 13.94", "Mg -0.37 10.49 14.15", "Mg 4.74 10.44 14.16", "O 3.98 8.53 14.46", "O -1.28 8.46 14.54", "Mg 3.06 6.62 14.73", "O 2.43 4.72 15.17", "O 3.22 11.29 15.20", "Mg -1.71 6.51 15.20", "Mg 2.36 9.38 15.24", "Mg 1.57 2.95 15.27", "O 1.46 7.59 15.34", "Mg 1.59 7.64 17.14", "O 1.52 2.90 17.14", "O 2.40 9.42 17.22", "Mg 2.47 4.66 17.24", "Mg 3.30 11.25 17.24", "O -1.76 6.52 17.30", "O 3.14 6.59 17.68", "Mg -1.28 8.48 17.89", "Mg 4.02 8.54 18.02", "O -0.31 10.44 18.23", "O 4.81 10.41 18.25", "Mg -0.40 5.68 18.53", "Mg 4.75 5.76 18.56", "O 0.48 7.62 18.71", "O 5.60 7.61 18.79", "Mg 0.50 2.92 18.84", "Mg 1.36 9.63 18.97", "O 2.23 11.50 19.19", "O 1.34 4.88 19.22", "Mg 3.00 13.36 19.52", "Mg 2.22 6.71 19.62", "O -2.09 8.60 19.79", "O 3.05 8.64 19.87", "Mg 3.05 3.93 20.07", "Mg 3.92 10.54 20.10", "O -1.25 5.87 20.36", "O 3.91 5.84 20.42", "Mg -0.38 7.76 20.64", "Mg 4.78 7.77 20.68", "O 0.49 9.66 20.91", "O 5.63 9.66 20.94", "Mg 0.48 4.93 21.19", "Mg 1.34 11.56 21.22", "O 1.33 6.85 21.47", "O 2.19 13.44 21.48", "Mg 1.33 2.16 21.72", "Mg 2.19 8.76 21.75", "O 2.19 4.06 22.00", "O 3.05 10.66 22.01", "Mg 3.91 12.56 22.28", "Mg 3.05 5.96 22.31", "O -1.24 7.87 22.55", "O 3.91 7.86 22.58", "Mg -0.38 9.76 22.83", "Mg 4.77 9.76 22.84", "O -0.38 5.07 23.11", "O 0.48 11.66 23.13", "Mg 0.47 6.97 23.38", "Mg 5.63 6.97 23.40", "O 1.34 8.87 23.66", "O 6.48 8.87 23.66", "Mg 1.33 4.17 23.93", "Mg 2.20 10.77 23.94", "O 3.05 12.67 24.21", "O 2.19 6.07 24.21", "Mg -2.10 7.97 24.47", "Mg 3.05 7.98 24.49", "O 3.05 3.28 24.74", "O 3.91 9.87 24.76", "Mg 4.76 11.77 25.03", "Mg 3.91 5.18 25.04", "O -0.38 7.08 25.28", "O 4.77 7.08 25.32", "Mg 0.47 8.99 25.56", "Mg 5.63 8.97 25.58", "O 0.48 4.28 25.86", "O 1.33 10.89 25.87", "Mg 1.34 6.18 26.12", "Mg 2.20 12.78 26.15", "O 7.34 8.09 26.39", "O 2.20 8.09 26.40", "Mg 2.19 3.39 26.65", "Mg 3.05 10.01 26.68", "O 3.90 11.88 26.93", "O 3.04 5.29 26.95", "Mg -1.25 7.17 27.18", "Mg 3.91 7.19 27.22", "O -0.38 9.10 27.44", "O 4.78 9.08 27.51", "Mg 5.61 10.99 27.76", "Mg 0.48 11.01 27.80", "O 0.48 6.31 28.00", "O 5.62 6.34 28.07", "Mg 1.31 8.23 28.25", "Mg 6.53 8.18 28.35", "O 2.18 10.06 28.65", "O 1.30 3.44 28.68", "Mg 2.16 5.31 28.90", "Mg 3.02 12.02 29.03", "O -2.07 7.33 29.07", "O 3.05 7.33 29.16", "Mg -1.22 9.18 29.31", "Mg 3.93 9.27 29.34", "O 4.73 11.12 29.62", "O 3.84 4.50 29.64", "Mg -0.49 6.40 29.85", "Mg 4.80 6.47 29.98", "O 0.39 8.35 30.19", "O 5.28 8.42 30.57", "Mg 1.05 10.28 30.62", "Mg 6.24 10.28 30.62", "O 1.13 5.52 30.65", "O 2.01 12.04 30.73", "Mg 1.93 7.31 30.73"]}, "run_times": ["search for the boundary's low forms, on the learned potential NEP89 (in LAMMPS) and the learned potential PET-MAD, 2 runs: 1,121 to 1,135 s each on 16 vCPUs (Intel Xeon).", "r²SCAN relaxation of the bulk, in our DFT code (2 atoms): 5 s on 16 vCPUs (AMD EPYC).", "r²SCAN relaxation of one form of the boundary, with single points of it and of the perfect crystal, in our DFT code (220 atoms): 207 s on 32 vCPUs (Intel Xeon).", "r²SCAN relaxation of one form of the boundary, with single points of it and of the perfect crystal, in our DFT code, 3 runs (110 to 114 atoms): 92 to 271 s each on 16 vCPUs (AMD EPYC, Intel Xeon).", "r²SCAN single points of the bicrystal and the perfect crystal, in our DFT code (220 atoms): 135 s on 32 vCPUs (AMD EPYC).", "search for the weakest cut, on the learned potential PET-MAD (220 atoms): 238 s on 16 vCPUs (Intel Xeon).", "r²SCAN relaxation and single point of the cleaved cell, in our DFT code, 2 runs (220 atoms): 211 to 297 s each on 32 vCPUs (AMD EPYC).", "HSE06 relaxation of the bulk, in our DFT code (2 atoms): 25 s on 16 vCPUs (AMD EPYC).", "HSE06 single points of the bicrystal and the perfect crystal, in our DFT code (220 atoms): 76 s on one H100.", "HSE06 single point of the cleaved cell, in our DFT code (220 atoms): 86 s on one H100.", "PBEsol relaxation of the bulk, in our DFT code (2 atoms): 5 s on 16 vCPUs (AMD EPYC).", "PBEsol single points of the bicrystal and the perfect crystal, in our DFT code (220 atoms): 14 s on one H100.", "PBEsol single point of the cleaved cell, in our DFT code (220 atoms): 14 s on one H100.", "r²SCAN single points of the bicrystal and the perfect crystal, in our DFT code, 2 runs (110 atoms): 145 to 223 s each on 16 vCPUs (Intel Xeon).", "search for the perfect crystal's weakest flat cut, on the learned potential PET-MAD (52 atoms): 31 s on 8 vCPUs (AMD EPYC).", "r²SCAN relaxation and single point of the cleaved cell, in our DFT code (52 atoms): 1,026 s on 16 vCPUs (Intel Xeon)."]}